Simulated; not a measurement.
{"series": "Ir through graphene with no defect, under biaxial tension", "what_changes": "the strain", "about": "These values are gathered from the members' own records, and the series may have further members that aren't given here. A pair of members is compared in the methods that have both. The methods disagree on it if two put it in opposite orders, each by more than any stated margin, and it's otherwise too close to tell if one is within that margin. Signs are counted likewise. A percentage is null where the mean size is within the margin. Agreement between methods doesn't show that they're right.", "quantities": [{"quantity": "the barrier for one neutral atom to pass through, from where it lands on the upper face (0 where it falls into the opening; a low one can hide a deep trap, as it leaves out the energy to get away), in eV", "methods_and_checks": ["Plane-wave PAW DFT in our DFT code, on a neutral, free-standing sheet. r²SCAN+rVV10 (in TaS₂ and NbS₂, rev-vdW-DF2) relaxed the minima and paths, which the learned potential PET-MAD-S 1.6 proposed, and the other functionals are single points at its structures. The barriers are unchecked, as we found no measured one for a metal's passage through a known opening. Against related measurements, mostly on supported sheets or bulk crystals, r²SCAN+rVV10 missed two of our marks. Taking a top under the free atom's energy plus 0.3 eV as passable, it gave 4 of 5 reported outcomes (3 of them inferred with DFT's help), but not the only one that was blocked, Au at bilayer silica. For K on graphene it gave a binding 46% (0.46 eV) stronger, and a height just over 7% lower, than those on graphite, against marks of 25% and 7%. It met our marks on 6 bond lengths in graphene's holes (1.2% off on average; 4 are EXAFS fits of N-doped carbon powders) and on adatoms' sites and magnetism (5 of 6 right, but not Co's site). The search can miss a lower path or minimum. A second one, with other random starts and twice the effort, moved 5 of 58 random cases' barriers by over 0.1 eV: one down by 0.4 eV (53%), and four up by 8 to 14%. Another learned potential led DFT to a barrier over 0.1 eV lower in 2 of 27 (by 4 to 5%), and to such a deeper minimum in 1 of 28 (by 7% of its binding). Cells about twice as large moved 10 barriers by 0.05 eV on average (1.5% of their mean, but 45% of the smallest), and their binding energies by up to 7%, though the cases that depend most on the k-mesh weren't among them. In 4 cases VASP, on the same structures, differed by up to 0.02 eV in the barrier (at most 8%) and up to 0.13 eV in the binding energy (29% of that one)."], "members": [{"member": "0%", "r²SCAN+rVV10": 6.99, "HSE06+rVV10": 7.74, "rev-vdW-DF2": 6.61, "RPBE": 6.48}, {"member": "2%", "r²SCAN+rVV10": 6.82, "HSE06+rVV10": 7.44, "rev-vdW-DF2": 6.62, "RPBE": 6.69}, {"member": "4%", "r²SCAN+rVV10": 4.76, "HSE06+rVV10": 4.85, "rev-vdW-DF2": 4.97, "RPBE": 5.53}, {"member": "6%", "r²SCAN+rVV10": 2.45, "HSE06+rVV10": 2.49, "rev-vdW-DF2": 2.5, "RPBE": 2.77}], "agreement": {"margin": 0.1, "all methods": {"on_each_member's_sign": {"agree": 4, "disagree": 0}, "on_each_pair's_order": {"agree": 5, "disagree": 1}}, "HSE06+rVV10 against r²SCAN+rVV10": {"on_each_member's_sign": {"agree": 4, "disagree": 0}, "on_each_pair's_order": {"agree": 6, "disagree": 0}, "mean_difference": 0.375, "mean_absolute_difference_as_percent_of_the_mean_size": 7.1, "mean_absolute_difference_in_changes_between_members_as_percent_of_their_mean_size": 17.0}, "rev-vdW-DF2 against r²SCAN+rVV10": {"on_each_member's_sign": {"agree": 4, "disagree": 0}, "on_each_pair's_order": {"agree": 5, "disagree": 0, "too_close_to_tell": 1}, "mean_difference": -0.08, "mean_absolute_difference_as_percent_of_the_mean_size": 4.0, "mean_absolute_difference_in_changes_between_members_as_percent_of_their_mean_size": 12.9}, "RPBE against r²SCAN+rVV10": {"on_each_member's_sign": {"agree": 4, "disagree": 0}, "on_each_pair's_order": {"agree": 5, "disagree": 1}, "mean_difference": 0.113, "mean_absolute_difference_as_percent_of_the_mean_size": 8.2, "mean_absolute_difference_in_changes_between_members_as_percent_of_their_mean_size": 27.4}}}, {"quantity": "the atom's binding energy in the deepest minimum that was found at the opening with the sheet's atoms in their places, from the free atom (positive where it binds), in eV", "methods_and_checks": ["Plane-wave PAW DFT in our DFT code, on a neutral, free-standing sheet. r²SCAN+rVV10 (in TaS₂ and NbS₂, rev-vdW-DF2) relaxed the minima and paths, which the learned potential PET-MAD-S 1.6 proposed, and the other functionals are single points at its structures. The barriers are unchecked, as we found no measured one for a metal's passage through a known opening. Against related measurements, mostly on supported sheets or bulk crystals, r²SCAN+rVV10 missed two of our marks. Taking a top under the free atom's energy plus 0.3 eV as passable, it gave 4 of 5 reported outcomes (3 of them inferred with DFT's help), but not the only one that was blocked, Au at bilayer silica. For K on graphene it gave a binding 46% (0.46 eV) stronger, and a height just over 7% lower, than those on graphite, against marks of 25% and 7%. It met our marks on 6 bond lengths in graphene's holes (1.2% off on average; 4 are EXAFS fits of N-doped carbon powders) and on adatoms' sites and magnetism (5 of 6 right, but not Co's site). The search can miss a lower path or minimum. A second one, with other random starts and twice the effort, moved 5 of 58 random cases' barriers by over 0.1 eV: one down by 0.4 eV (53%), and four up by 8 to 14%. Another learned potential led DFT to a barrier over 0.1 eV lower in 2 of 27 (by 4 to 5%), and to such a deeper minimum in 1 of 28 (by 7% of its binding). Cells about twice as large moved 10 barriers by 0.05 eV on average (1.5% of their mean, but 45% of the smallest), and their binding energies by up to 7%, though the cases that depend most on the k-mesh weren't among them. In 4 cases VASP, on the same structures, differed by up to 0.02 eV in the barrier (at most 8%) and up to 0.13 eV in the binding energy (29% of that one)."], "members": [{"member": "0%", "r²SCAN+rVV10": 1.19, "HSE06+rVV10": 1.17, "rev-vdW-DF2": 1.51, "RPBE": 0.65}, {"member": "2%", "r²SCAN+rVV10": 1.36, "HSE06+rVV10": 1.35, "rev-vdW-DF2": 1.65, "RPBE": 0.77}, {"member": "4%", "r²SCAN+rVV10": 1.56, "HSE06+rVV10": 1.55, "rev-vdW-DF2": 1.83, "RPBE": 0.95}, {"member": "6%", "r²SCAN+rVV10": 1.78, "HSE06+rVV10": 1.77, "rev-vdW-DF2": 2.04, "RPBE": 1.16}], "agreement": {"margin": 0.1, "all methods": {"on_each_member's_sign": {"agree": 4, "disagree": 0}, "on_each_pair's_order": {"agree": 6, "disagree": 0}}, "HSE06+rVV10 against r²SCAN+rVV10": {"on_each_member's_sign": {"agree": 4, "disagree": 0}, "on_each_pair's_order": {"agree": 6, "disagree": 0}, "mean_difference": -0.0125, "mean_absolute_difference_as_percent_of_the_mean_size": 0.8, "mean_absolute_difference_in_changes_between_members_as_percent_of_their_mean_size": 1.5}, "rev-vdW-DF2 against r²SCAN+rVV10": {"on_each_member's_sign": {"agree": 4, "disagree": 0}, "on_each_pair's_order": {"agree": 6, "disagree": 0}, "mean_difference": 0.285, "mean_absolute_difference_as_percent_of_the_mean_size": 19.4, "mean_absolute_difference_in_changes_between_members_as_percent_of_their_mean_size": 10.2}, "RPBE against r²SCAN+rVV10": {"on_each_member's_sign": {"agree": 4, "disagree": 0}, "on_each_pair's_order": {"agree": 6, "disagree": 0}, "mean_difference": -0.59, "mean_absolute_difference_as_percent_of_the_mean_size": 40.1, "mean_absolute_difference_in_changes_between_members_as_percent_of_their_mean_size": 13.2}}}]}